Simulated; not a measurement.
{"formula": "VCo7", "space_group": "Fm-3m", "property": "magnetic moments under pressure", "method": {"name": "r²SCAN, from cells of slightly less and more volume with the shape and atoms relaxed, at 0 K", "program": "dft", "known_error": "In our tests of r²SCAN on three strongly magnetic metals, the net moment's fall with pressure was within 12% of the measured one in two of them, but three times too small in YFe₂, and in 29 crystals whose d ln m/d ln V was 1 or more, another meta-GGA found no magnetic order in half, and typically differed by a factor of two in the rest."}, "notes": ["The remaining notes are on the crystal's structure and ground state.", "r²SCAN puts the magnetic metals Cr, Fe and Co too low in energy beside many of their compounds, so one that has been made can seem unstable, most of all where that element is among its competing phases.", "r²SCAN can give a metal moments that are too large, or that the real one lacks, and can choose the wrong order."], "values": {"log_moment_slope_with_log_volume": 0.96, "hydrostatic_bulk_modulus_GPa": 178}, "structure": {"cell": {"a": 7.064}, "sites": [["V", "4a", 0, 0, 0], ["Co", "4b", 0.5, 0.5, 0.5], ["Co", "24d", 0, 0.25, 0.25]], "relaxed_in": "r²SCAN", "starting_structure": "a calculated one from the Alexandria database"}, "ground_state": {"method": "r²SCAN", "program": "dft", "energy_above_hull_meV_per_atom": 61, "magnetic_order": "ferrimagnetic"}, "notes_on_the_results": {"notes": ["With 2% less and more volume (steps of 0.02 in ln V), and the shape and atoms relaxed, in the same magnetic order, the pressure changes by +3.74 and −3.38 GPa, which is a bulk modulus of 178 GPa.", "The integral of the spin density's size, which is 1.82 μB per atom, changes by −1.98% when squeezed and by +1.86% when stretched, so d ln m/d ln V is 0.96. The net moment changes by −0.055 and +0.049 μB per formula unit."]}, "run_times": {"this_property": ["r²SCAN relaxation in a fixed cell, 3 runs (8 atoms, 1,024 k-points, spin-polarised, 1 step): 7 to 9 s each on 16 vCPUs (Intel Xeon), summing to 23 s."]}}